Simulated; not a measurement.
{"material": "amorphous Hf₅₁Ti₂₇Si₂₂ oxide", "nominal_atomic_percent": {"Hf": 17.0, "O": 66.67, "Si": 7.33, "Ti": 9.0}, "how_its_cells_were_made": "The learned potential PET-MAD-S 1.6 cooled 6 melts of about 100 atoms (starting temperature 3800 to 4400 K) at 85 to 97 K/ps, with its pressure corrected to DFT's, to 45% of their starting temperature, and then to 300 K in a few ps. VASP, in r²SCAN+rVV10 without spin, then relaxed each glass's atoms and volume at 0 K. Springs kept the hot anions from pairing. So fast a quench leaves more disorder than a real glass has, and the composition may really crystallise or unmix.", "cell": "Number 3 of 6. One cell's values scatter about the glass's.", "atoms_in_the_cell": {"Hf": 17, "O": 66, "Si": 7, "Ti": 9}, "structure": {"method": "A learned potential's quench, last relaxed in r²SCAN+rVV10 by our DFT code.", "cubic_cell_side_angstrom": 10.668, "positions_angstrom": {"Hf": [[9.89, 4.39, 2.44], [10.41, 2.48, 4.88], [8.91, 0.65, 9.56], [4.77, 6.01, 5.75], [0.48, 6.87, 9.2], [7.34, 1.68, 4.72], [9.85, 4.99, 6.58], [4.96, 3.53, 10.07], [10.27, 9.93, 5.15], [1.17, 10.38, 0.6], [1.89, 5.38, 4.32], [5.25, 4.13, 3.21], [0.63, 2.92, 8.87], [7.47, 2.33, 1.62], [6.74, 3.83, 7.07], [6.15, 6.91, 9.11], [2.89, 0.25, 5.57]], "O": [[5.88, 2.07, 3.23], [8.84, 8.66, 5.63], [2.89, 6.76, 1.05], [5.83, 4.15, 5.2], [1.05, 0.92, 5.07], [10.0, 9.41, 3.23], [1.71, 8.12, 7.83], [4.35, 1.74, 0.01], [10.46, 4.82, 8.76], [10.51, 4.59, 4.52], [3.87, 5.41, 3.87], [8.82, 3.73, 0.8], [6.08, 7.33, 5.06], [0.31, 3.22, 6.72], [8.47, 3.32, 5.89], [5.76, 5.66, 7.45], [3.5, 2.03, 6.02], [4.83, 3.33, 7.94], [3.8, 0.17, 3.78], [6.48, 1.81, 6.63], [9.85, 0.1, 0.81], [8.63, 8.44, 0.71], [10.23, 10.19, 7.26], [1.48, 9.07, 5.46], [1.8, 7.13, 3.51], [2.33, 1.13, 1.56], [2.42, 10.63, 7.56], [0.38, 2.56, 2.89], [8.92, 6.23, 2.35], [4.6, 9.96, 6.61], [6.86, 3.66, 9.33], [4.5, 7.85, 8.52], [7.87, 6.1, 10.35], [8.5, 3.09, 3.31], [4.74, 5.6, 10.02], [3.33, 7.32, 5.91], [5.82, 7.95, 0.26], [1.3, 4.77, 2.43], [8.41, 6.26, 5.61], [0.92, 6.35, 5.97], [7.45, 1.16, 0.05], [7.3, 7.86, 7.75], [8.23, 4.97, 7.85], [4.18, 8.15, 2.74], [7.19, 8.53, 2.84], [9.18, 0.93, 4.98], [7.83, 0.59, 2.7], [9.78, 7.05, 7.64], [6.85, 10.48, 5.28], [3.2, 4.14, 0.49], [2.18, 5.91, 9.38], [10.35, 6.4, 0.29], [0.8, 3.13, 0.21], [3.04, 10.08, 10.09], [3.1, 4.6, 6.21], [0.5, 8.89, 9.86], [7.8, 10.57, 8.15], [9.21, 2.54, 9.01], [1.82, 9.04, 1.81], [2.49, 2.96, 8.36], [5.25, 10.47, 9.05], [0.53, 0.82, 9.4], [3.49, 2.95, 2.85], [5.93, 3.62, 1.24], [6.46, 5.73, 3.01], [5.02, 10.42, 1.26]], "Si": [[2.65, 7.76, 2.3], [3.18, 5.68, 10.6], [1.82, 7.68, 6.26], [3.43, 3.25, 7.07], [8.87, 6.85, 0.81], [8.49, 7.53, 6.72], [4.47, 0.17, 10.42]], "Ti": [[0.89, 9.94, 8.3], [8.56, 4.32, 9.6], [1.81, 3.05, 1.69], [4.07, 1.23, 2.45], [5.63, 8.67, 1.82], [7.38, 6.94, 3.93], [6.41, 10.67, 6.98], [8.75, 9.79, 2.08], [3.87, 9.45, 8.22]]}}, "density": {"method": "The volume that VASP's r²SCAN+rVV10 gave after the learned potential's quench.", "known_error": "It was 4% from the measured density (root mean square) in 45 oxide glasses and dense films.", "g_per_cm3": 6.45}, "thermal_conductivity": {"method": "Calculated by the harmonic theory of Allen and Feldman, in r²SCAN+rVV10 without spin, by our plane-wave PAW DFT code. That relaxed the cell's atoms again at its volume, to 0.003 eV/Å, and found its force constants by perturbation theory, at 500 eV and Γ. They were interpolated to 4×4×4 wavevectors, with the long-ranged forces of the Born charges. A mode's diffusivity sums its couplings to the others by the heat flux, and we gave that sum's delta function a Gaussian's standard deviation of 1.2 meV, which is four spacings of the lower half of the modes. The modes have Bose–Einstein statistics, and the structure is frozen at every temperature. Anharmonicity, the long free paths of sound waves, any electrons' heat and a film's interfaces are left out.", "known_error": "It usually reads low, and it failed its check on films. For about 55 bulk oxide glasses at room temperature, it gave a median 0.8 of the measured value, and 0.65 to 1.1 for eight in ten. About a quarter of those were measured as diffusivities, which we multiplied by our own heat capacities. For 19 oxide and nitride films the median was 0.8 too, but that range was 0.5 to 1.6, and it predicted the changes between one laboratory's films no better than assuming none. In–Zn and In–Ga–Zn oxides read 0.45 to 0.75, and no oxide of Hf or Zr could be checked. Other temperatures are nearly unchecked, and the cold values can be much lower still, as Si₃N₄'s was at 100 K.", "at_300_k_w_per_m_k": 0.763, "along_x_y_and_z_at_300_k_w_per_m_k": [0.757, 0.734, 0.799], "by_temperature_w_per_m_k": {"100 K": 0.368, "150 K": 0.512, "200 K": 0.622, "250 K": 0.703, "300 K": 0.763, "400 K": 0.842, "500 K": 0.889, "600 K": 0.918}}, "dielectric_response": {"method": "Perturbation theory in r²SCAN+rVV10 by our DFT code, on a shifted 2×2×2 mesh, with the ions' part from the harmonic modes at Γ. One soft mode can dominate that part in a cell.", "known_error": "These weren't themselves checked against measurements. In 356 oxide cells both constants were a median 2% above those of a method in VASP, whose static constant erred by about 25% against measured oxides. That one was 1.6 to 1.8 times too high for five of nine films with much La or Zr, and only 0.4 to 0.6 of the four highest measured constants, those of Nb₂O₅, SrTa₂O₆, LaLuO₃ and a bismuth borate.", "electronic_dielectric_constant": 4.08, "static_dielectric_constant": 16.7, "mean_born_charges_e": {"Hf": 5.07, "O": -2.32, "Si": 3.67, "Ti": 4.56}}, "run_times": ["r²SCAN+rVV10 relaxation, perturbation theory with a field and Allen–Feldman sums in our DFT code (99 atoms): 588 s on 16 vCPUs (AMD EPYC)."]}